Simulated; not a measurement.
{"formula": "LiUO2(AsO4)·4H2O", "space_group": "P4/n", "property": "orbital make-up of the electronic states", "method": {"name": "r²SCAN+rVV10, with Löwdin's projections of the states", "program": "our DFT code", "known_error": "In our tests on 61 crystals, our DFT code and VASP agreed within 0.05 eV on a centre and 1 point on a share nine times in ten, but another choice of orbitals often changes a share by 10 to 60% of itself, and typically moves a centre by 0.1 eV, or by 0.3 for an early metal's d and 0.7 for a metal's p."}, "notes": ["Our DFT code projects the states on free atoms' orbitals, made orthogonal by Löwdin's method, and our own script averages over energy, so counts and shares are approximate.", "A shell's centre is the mean energy of the middle 80% of its filled states, over all its element's atoms, and its marks are the means around their 10% and 90% points. Its count includes its share of the bonds, so a formally empty shell has one too.", "What a shell has below the lowest energy that is counted, as in the 2s bands of N, O and F, is left out, so its count can be short.", "Energies are from the valence-band top, and states are counted down to −12 eV, or −17 for As 4s. A shell may have gaps between its marks, so its centre is a mean and needn't be a level. Weight in a distant band can pull a mark far out, and the centre too.", "In reality the 5f states of U are much changed by spin–orbit coupling and by correlation, which are left out, so their figures are only a rough guide.", "The shares of the highest filled and the lowest empty state are means over any states that are degenerate with them. Those within 0.3 eV can differ, since a flatter band nearby can outweigh that state.", "The rest of the states lies in shells that aren't named, such as most elements' outer s, or in no orbital, as between the atoms. Most metals' empty p shells aren't projected on, so their neighbours' counts and shares take in part of that weight.", "The d shell of U is wide enough to take in part of the neighbours' states, so its weight in the filled states can be too high.", "The remaining notes are on the crystal's structure and ground state.", "Where empty 5f levels set the gap, that in r²SCAN+rVV10 can be far narrower than a hybrid functional's, and we haven't tested it against measurement.", "With spin–orbit coupling a gap in r²SCAN+rVV10 is usually too narrow, so it needn't be nearer the real one than the gap without."], "structure": {"origin_choice": 2, "cell": {"a": 6.993, "c": 9.052}, "sites": [["Li", "2a", 0.25, 0.75, 0], ["U", "2c", 0.25, 0.25, 0.3889], ["H", "8g", 0.0807, 0.1087, 0.8918], ["H", "8g", 0.0717, 0.8376, 0.2229], ["As", "2b", 0.25, 0.75, 0.5], ["O", "2c", 0.25, 0.25, 0.1914], ["O", "2c", 0.25, 0.25, 0.5863], ["O", "8g", 0.0283, 0.8052, 0.1231], ["O", "8g", 0.0713, 0.6824, 0.6134]], "relaxed_in": "r²SCAN+rVV10", "starting_structure": "a measured one, of the deuterated compound, from the Crystallography Open Database"}, "values": {"filled_shells": {"U 6d": {"electrons_per_atom": 1.7, "centre_eV": -2.89, "lower_mark_eV": -5.3, "upper_mark_eV": -1.7}, "U 5f": {"electrons_per_atom": 2.6, "centre_eV": -1.28, "lower_mark_eV": -3.4, "upper_mark_eV": 0.0}, "H 1s": {"electrons_per_atom": 0.4, "centre_eV": -6.17, "lower_mark_eV": -6.9, "upper_mark_eV": -3.7}, "As 4s": {"electrons_per_atom": 0.6, "centre_eV": -8.19, "lower_mark_eV": -11.9, "upper_mark_eV": -7.5}, "As 4p": {"electrons_per_atom": 1.2, "centre_eV": -4.61, "lower_mark_eV": -5.3, "upper_mark_eV": -2.7}, "O 2p": {"electrons_per_atom": 4.8, "centre_eV": -2.56, "lower_mark_eV": -6.2, "upper_mark_eV": -0.8}}, "shares_within_0.3_eV_of_the_valence_band_top_percent": {"O 2p": 55, "U 5f": 35, "the rest": 9}, "shares_within_0.3_eV_of_the_conduction_band_bottom_percent": {"U 5f": 97, "O 2p": 2, "the rest": 1}, "shares_of_the_highest_filled_state_percent": {"O 2p": 52, "U 5f": 38, "the rest": 10}, "shares_of_the_lowest_empty_state_percent": {"U 5f": 100}}, "ground_state": {"method": "r²SCAN+rVV10", "program": "our DFT code", "energy_above_hull_meV_per_atom": 0, "magnetic_order": "none"}, "run_times": {"this_property": ["Our DFT code, r²SCAN+rVV10 single point with density of states (42 atoms, 48 k-points, 384-point k-mesh for the density of states): 38 s on 16 vCPUs (AMD EPYC)."]}}